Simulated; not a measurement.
{"formula": "NaV3(PO4)3", "space_group": "Ima2", "property": "band gap and magnetic moments under pressure", "method": {"name": "r²SCAN+U (U = 1 eV on V), from cells of slightly less and more volume with the shape and atoms relaxed, at 0 K", "program": "dft", "known_error": "In our tests of r²SCAN on nine mostly stiff crystals without moments, the gap's dE/d ln V was on average 1.0 eV from the measured one and its dE/dP 7 meV per GPa, though a soft crystal's error per GPa can be many times that, and those tests say nothing of a magnet's slopes."}, "notes": ["The remaining notes are on the crystal's structure and ground state.", "In our tests on oxides, the gap in r²SCAN with a U missed measured ones by 0.5 eV on average, and was about as often too wide as too narrow.", "r²SCAN+U can choose the wrong magnetic order, or give one to a crystal that really has none.", "With a U, an order of the d orbitals can distort a crystal far more than it really does."], "structure": {"cell": {"a": 13.248, "b": 6.438, "c": 10.543}, "sites": [["Na", "4b", 0.25, 0.1025, 0], ["V", "4a", 0, 0, 0.4838], ["V", "8c", 0.1336, 0.7455, 0.7314], ["P", "4b", 0.25, 0.5814, 0.9818], ["P", "8c", 0.0726, 0.2473, 0.7342], ["O", "4b", 0.25, 0.7227, 0.8604], ["O", "4b", 0.25, 0.736, 0.0957], ["O", "8c", 0.0048, 0.7097, 0.8443], ["O", "8c", 0.0081, 0.707, 0.1251], ["O", "8c", 0.1353, 0.0586, 0.7644], ["O", "8c", 0.135, 0.0649, 0.1973], ["O", "8c", 0.1553, 0.0512, 0.4834]], "relaxed_in": "r²SCAN+U (U = 1 eV on V)", "starting_structure": "a measured one from the Crystallography Open Database"}, "values": {"gap_slope_with_pressure_meV_per_GPa": null, "gap_slope_with_log_volume_eV": null, "least_direct_gap_slope_with_log_volume_eV": null, "log_moment_slope_with_log_volume": null, "hydrostatic_bulk_modulus_GPa": null}, "ground_state": {"method": "r²SCAN+U", "program": "dft", "energy_above_hull_meV_per_atom": 0, "band_gap_eV": 0.08, "magnetic_order": "antiferromagnetic"}, "notes_on_the_results": {"notes": ["Under pressure the structure rearranges, with atoms moving by up to 0.07 Å, so the numbers that follow may be far off, and don't count as results. With 1% less and more volume (steps of 0.01 in ln V), and the shape and atoms relaxed, in the same magnetic order, the pressure changes by +1.06 and −0.99 GPa, which is a bulk modulus of 102 GPa. Each 1% of volume changes a by 0.35%, b by 0.26% and c by 0.39%. The r²SCAN+U gap changes by −1 meV when squeezed and by +2 meV when stretched, so dE/d ln V is 0.13 eV and dE/dP is −1.3 meV per GPa. The least direct gap changes by −6 meV when squeezed and by +6 meV when stretched, so its dE/d ln V is 0.60 eV and its dE/dP is −5.9 meV per GPa. The integral of the spin density's size, which is 0.38 μB per atom, changes by −0.16% when squeezed and by +0.16% when stretched, so d ln m/d ln V is 0.16.", "The remaining notes are on the crystal's structure and ground state.", "The crystal's relaxation began in space group Imma with 38 atoms in the primitive cell, and didn't keep that symmetry.", "Against the structure on which the magnetic orders were first compared, the lowest one's relaxation shifts atoms by up to 0.18 Å."]}, "run_times": {"this_property": ["r²SCAN+U relaxation in a fixed cell, 8 runs (38 atoms, 256 k-points, spin-polarised): from 4.3 min (2 steps) to 13 min (7 steps) on 16 vCPUs (AMD EPYC), summing to 60 min.", "r²SCAN+U single point with band energies, 3 runs (38 atoms, 256 k-points, bands at 182 k-points, spin-polarised): 4.4 to 5.4 min each on 16 vCPUs (AMD EPYC), summing to 14 min.", "Together these used 20 vCPU-hours."]}}